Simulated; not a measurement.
{"formula": "Sc3Rh2Ge4", "space_group": "C2/m", "property": "Bader charges", "method": {"name": "r²SCAN, with Bader's analysis of the density", "program": "our DFT code", "known_error": "In our tests on over 100 crystals, our DFT code's and VASP's mean charges of an element differed by 0.01 e in the median, and by about 0.3 e at most, in perchlorates, where our DFT code's match a calculation with all the electrons."}, "notes": ["Sites are numbered by element in the order of the structure's list, and are given only where an element's atoms differ by 0.05 e or more.", "A Bader charge is not an oxidation state: in a salt it's usually smaller, and in an alloy it also counts how the atoms share the space.", "Our own script averages the atoms' charges, and gives any maximum of the density on a bond between two like atoms of a non-metal or metalloid to those atoms.", "Electrons between the atoms, as in an electride, count as an atom's unless the density has a maximum there."], "structure": {"cell": {"a": 10.356, "b": 4.152, "c": 7.855, "beta": 111.11}, "sites": [["Sc", "2a", 0, 0, 0], ["Sc", "4i", 0.3701, 0, 0.309], ["Rh", "4i", 0.3172, 0, 0.6382], ["Ge", "4i", 0.0774, 0, 0.3958], ["Ge", "4i", 0.2891, 0, 0.9317]], "relaxed_in": "r²SCAN", "starting_structure": "a calculated one from the Alexandria database"}, "values": {"mean_charges_e": {"Sc": 1.57, "Rh": -0.96, "Ge": -0.7}, "charges_of_unlike_sites_e": {"Ge1": -0.5, "Ge2": -0.89}, "mean_basin_volumes_Å3": {"Sc": 11.5, "Rh": 19.9, "Ge": 20.8}}, "ground_state": {"method": "r²SCAN", "program": "our DFT code", "energy_above_hull_meV_per_atom": 41, "magnetic_order": "none"}, "run_times": {"this_property": ["Our DFT code, r²SCAN single point with Bader charges (9 atoms, 576 k-points): 14 s on 16 vCPUs (AMD EPYC)."]}}